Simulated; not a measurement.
{"formula": "Cs4Sn2Te7", "space_group": "C2/c", "property": "band gap", "method": {"name": "HSE06, without phonons or spin–orbit coupling, but for the values that name the coupling", "program": "dft", "known_error": "In our tests on 150 semiconductors to which it gave 1 to 4 eV, HSE06 missed the measured gap by 0.3 eV on average, and was up to about 1 eV too narrow in ionic ones."}, "notes": ["The change that spin–orbit coupling makes to the gap is from HSE06 made self-consistent with it.", "HSE06's band edges weren't searched for again with the coupling, so its gap with that may really be narrower.", "In our tests on 16 gaps under 4 eV, HSE06 with the coupling was 0.2 eV narrower than measured on average, and it can be 1 eV narrower in an ionic crystal."], "caution": "The crystal's structure or ground state is in some doubt; see the notes after the results.", "structure": {"cell": {"a": 16.515, "b": 7.838, "c": 19.025, "beta": 105.84}, "sites": [["Cs", "8f", 0.0915, 0.2261, 0.4366], ["Cs", "8f", 0.2429, 0.2116, 0.8532], ["Sn", "8f", 0.0471, 0.2691, 0.6526], ["Te", "4e", 0, 0.9594, 0.25], ["Te", "8f", 0.0776, 0.429, 0.2371], ["Te", "8f", 0.0853, 0.2797, 0.9674], ["Te", "8f", 0.2047, 0.2019, 0.6431]], "relaxed_in": "r²SCAN+rVV10", "starting_structure": "a calculated one from the Materials Project"}, "values": {"band_gap_eV": 1.94, "gap_type": "direct", "valence_top_at": "Γ", "conduction_bottom_at": "Γ", "least_direct_gap_eV": 1.94, "band_gap_with_spin_orbit_eV": 1.79, "least_direct_gap_with_spin_orbit_eV": 1.79}, "ground_state": {"method": "r²SCAN+rVV10", "program": "dft", "energy_above_hull_meV_per_atom": 6, "band_gap_eV": 1.51, "band_gap_with_spin_orbit_eV": 1.37, "magnetic_order": "none"}, "notes_on_the_results": {"notes": ["The remaining notes are on the crystal's structure and ground state.", "The ground state's band edges weren't searched for again with spin–orbit coupling, so its gap with that may be too wide."]}, "run_times": {"this_property": ["HSE06 single point with band energies, 2 runs (26 atoms, 5 k-points): 27 s (bands at 1 k-point) and 66 s (bands at 7 k-points) on 32 vCPUs (AMD EPYC).", "HSE06+SOC single point with band energies (26 atoms, 5 k-points, bands at 1 k-point): 2.1 min on 32 vCPUs (AMD EPYC).", "Together these used 1.9 vCPU-hours."]}}